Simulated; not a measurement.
{"formula": "Ag2ZnGeTe4", "space_group": "I-4", "property": "relaxed structure and formation energy", "method": {"name": "r²SCAN+rVV10", "program": "dft", "known_error": "On compounds with a large volume per atom in our tests, it missed measured formation enthalpies by 0.06 eV per atom and volumes by 1.7% on average. Its competing phases and elements may have used any of our builds. Put on one zero, their energies agreed within 0.13 meV per atom in nine of ten, but about one magnetic run in fifty ended in another state."}, "notes": ["A learned potential took the relaxation's first steps, and DFT finished it. No distortion of lower symmetry was looked for, except any that an order of spins or orbitals brings, so the crystal may be unstable against one.", "The values with spin–orbit coupling rest on a further run, with no atom moved. All the others leave it out.", "The hull is built from a list of measured and predicted phases of these elements, in the same method. Most of those were relaxed by a learned potential and then loosely by DFT, which in a few left the potential's cell as it was.", "In our tests the cohesive energies of 22 transition metals missed by 0.4 eV per atom on average, and a compound carries its elements' errors in proportion.", "A label such as Ag1 counts that element's sites, in the structure's order.", "The formation energy is relative to fcc Ag, hcp Zn, diamond Ge and trigonal Te.", "Our list of phases has no other structure of this formula, so none was compared.", "Its two gaps alone don't show whether spin–orbit coupling has inverted the bands.", "r²SCAN+rVV10 puts Cu's and Ag's filled d levels too high, so such a compound's gap is typically 0.6 to 1.1 eV too narrow, and can close.", "With spin–orbit coupling a gap in r²SCAN+rVV10 is usually too narrow, unless the bands are inverted, so it needn't be nearer the real one than the gap without."], "caution": "Some of these results are doubtful; see the notes after them.", "structure": {"cell": {"a": 6.319, "c": 12.005}, "sites": [["Ag", "2a", 0, 0, 0], ["Ag", "2c", 0, 0.5, 0.25], ["Zn", "2b", 0, 0, 0.5], ["Ge", "2d", 0, 0.5, 0.75], ["Te", "8g", 0.2305, 0.2534, 0.6242]], "relaxed_in": "r²SCAN+rVV10", "before_relaxation": {"source": "a calculated one, made by putting other elements into a structure from the Materials Project or the Crystallography Open Database and relaxing it with the learned potential PET-OMat", "space_group": "I-4", "cell": {"a": 6.427, "c": 12.219}, "sites": [["Ag", "2a", 0, 0, 0], ["Ag", "2c", 0, 0.5, 0.25], ["Zn", "2b", 0, 0, 0.5], ["Ge", "2d", 0, 0.5, 0.75], ["Te", "8g", 0.2321, 0.2534, 0.6244]]}}, "values": {"formation_energy_eV_per_atom": -0.183, "energy_above_hull_meV_per_atom": 0, "cohesive_energy_eV_per_atom": 2.94, "band_gap_eV": 0.43, "gap_is_direct": true, "least_direct_gap_eV": 0.43, "density_g_per_cm3": 5.99, "volume_Å3_per_atom": 29.96, "magnetic_order": "none", "formation_energy_with_spin_orbit_eV_per_atom": -0.177, "band_gap_with_spin_orbit_eV": 0.25, "least_direct_gap_with_spin_orbit_eV": 0.25, "dimensions_of_bonding": 3, "is_polar": false, "nearest_neighbours_Å": {"Ge–Te": 2.61, "Zn–Te": 2.63, "Ag–Te": 2.75}, "neighbours": {"Ag1": "4 Te at 2.75 Å [AgTe₄ tetrahedron, angles 107 to 114°]", "Ag2": "4 Te at 2.78 Å [AgTe₄ tetrahedron, angles 107 to 114°]", "Zn": "4 Te at 2.63 Å [ZnTe₄ tetrahedron]", "Ge": "4 Te at 2.61 Å [GeTe₄ tetrahedron]", "Te": "1 Ge at 2.61 Å, 1 Zn at 2.63 Å and 2 Ag at 2.75 and 2.78 Å"}, "lowest_mixture_of_other_formulas": [{"formula": "Ag8GeTe6", "space_group": "Pna2_1", "share_of_atoms": 0.469, "formation_energy_eV_per_atom": -0.076, "structure_is_by_analogy": true}, {"formula": "ZnTe", "space_group": "F-43m", "share_of_atoms": 0.25, "formation_energy_eV_per_atom": -0.534, "structure_is_from": "the Materials Project"}, {"formula": "GeTe", "space_group": "R-3m", "share_of_atoms": 0.188, "formation_energy_eV_per_atom": -0.069, "structure_is_from": "Alexandria"}, {"formula": "Te", "share_of_atoms": 0.094}], "energy_above_that_mixture_meV_per_atom": -1}, "notes_on_the_results": {"notes": ["With a gap as narrow as this crystal's, r²SCAN+rVV10 can put the wrong valley lowest, as it does in Ge.", "Through its 4 Te, each Ag shares corners with 4 Ag (Ag–Te–Ag 104°), 4 Zn and 4 Ge. Through its 4 Te, Zn shares corners with 8 Ag and 4 Ge. Through its 4 Te, Ge shares corners with 8 Ag and 4 Zn.", "The relaxed crystal is itself among the listed phases, one built by analogy with a form of Ag₂ZnGeS₄.", "No moments survive from a start with parallel spins.", "The band gap is direct, at Γ."]}, "run_times": {"relaxation_and_ground_state": ["r²SCAN+rVV10 single point, 4 runs (8 atoms): from 8 s (4×4×4 k-mesh) to 24 s (6×6×6 k-mesh) on 4 vCPUs, summing to 52 s.", "r²SCAN+rVV10 relaxation (8 atoms, 75 k-points, 5 steps): 17 s on 4 vCPUs (Intel Xeon 6975P-C).", "r²SCAN+rVV10 single point with band energies, 2 runs (8 atoms, 5×5×5 k-mesh): 12 s (bands at 3 k-points) and 27 s (bands at 80 k-points) on 4 vCPUs (Intel Xeon 6975P-C).", "r²SCAN+rVV10+SOC single point with band energies (8 atoms, 4×4×4 k-mesh, bands at 9 k-points): 24 s on 4 vCPUs (Intel Xeon 6975P-C).", "r²SCAN+rVV10+SOC single point with band energies (8 atoms, 4×4×4 k-mesh, with a search for the band edges over many further k-points): 9 s on 16 vCPUs (AMD EPYC).", "Together these used 11 vCPU-minutes."]}}